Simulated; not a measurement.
{"formula": "IrZn6", "space_group": "Cmmm", "property": "electric field gradients and quadrupole couplings", "method": {"name": "r²SCAN", "program": "dft", "known_error": "These runs use's own PAW data, which differ from the ground state's."}, "notes": ["The gradients are for atoms at rest. Vzz is the tensor's principal value of largest size. A coupling is the size of eQVzz/h, for the isotope's tabulated quadrupole moment Q (Stone, IAEA, INDC(NDS)-0833, 2021). A site's number counts its element's sites in the structure's order.", "Spin–orbit coupling is left out, which can move the gradients at and beside Ir. In our tests it moved some heavy elements' by next to nothing, and Bi's in Bi₂Se₃ by over half."], "caution": "Some of these results are doubtful; see the notes after them.", "structure": {"cell": {"a": 6.494, "b": 7.984, "c": 4.006}, "sites": [["Ir", "2a", 0, 0, 0], ["Zn", "4e", 0.25, 0.25, 0], ["Zn", "4h", 0.3014, 0, 0.5], ["Zn", "4j", 0, 0.2131, 0.5]], "relaxed_in": "r²SCAN", "starting_structure": "a calculated one, made by putting other elements into a structure from the Materials Project or the Crystallography Open Database and relaxing it with the learned potential PET-OMat"}, "values": {"sites": {"Ir": {"Vzz_1e21_V_per_m2": 15.1, "asymmetry": 0.25, "Vzz_axis": "along c", "isotope": "191Ir", "quadrupole_coupling_size_MHz": 298, "highest_NQR_line_MHz": 151}, "Zn1": {"Vzz_1e21_V_per_m2": -12.2, "asymmetry": 0.54, "isotope": "67Zn", "quadrupole_coupling_size_MHz": 36.0, "highest_NQR_line_MHz": 10.3}, "Zn2": {"Vzz_1e21_V_per_m2": -3.51, "asymmetry": 0.33, "isotope": "67Zn", "quadrupole_coupling_size_MHz": 10.3, "highest_NQR_line_MHz": 3.04}, "Zn3": {"Vzz_1e21_V_per_m2": 5.7, "asymmetry": 0.27, "isotope": "67Zn", "quadrupole_coupling_size_MHz": 16.8, "highest_NQR_line_MHz": 4.98}}}, "ground_state": {"method": "r²SCAN", "program": "dft", "energy_above_hull_meV_per_atom": 23, "magnetic_order": "none"}, "notes_on_the_results": {"notes": ["By Löwdin's projections in the DFT code, Ir's d orbitals hold 8.63 electrons, and dxy + dx²−y² − (dxz + dyz)/2 − dz² is −0.04, with z along the axis of Vzz. These counts move charge from anions to cations, so they compare only between sites with like neighbours, and to about 0.03 electron. A positive imbalance makes Vzz more positive, but uneven p orbitals, which aren't counted, often outweigh it.", "The gradient at Ir is less sure than the known error says.", "At Zn1, Zn2 and Zn3, a coarser mesh of k-points may change the gradient by up to a quarter, or by 0.04 × 10²¹ V/m² where it is small."]}, "run_times": {"this_property": ["r²SCAN single point with electric field gradients (7 atoms, 3,718 k-points): 1.8 min on 4 vCPUs (Intel Xeon).", "r²SCAN single point with electric field gradients on a coarser k-mesh as a check (7 atoms, 1,800 k-points): 57 s on 4 vCPUs (Intel Xeon).", "r²SCAN single point (7 atoms, 900 k-points): 30 s on 4 vCPUs (AMD EPYC).", "Together these used 13 vCPU-minutes."]}}